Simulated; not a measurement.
{"formula": "LiBa2GaS4", "space_group": "P2_1/m", "property": "large polarons", "method": {"name": "r²SCAN+rVV10, by Fröhlich's model and Feynman's solution of it, from the band masses, the Born charges and the vibrations at Γ, with the response to a field in r²SCAN", "program": "dft", "known_error": "In our tests on six simple semiconductors and halides, the electrons' coupling lay within 20% of the value that follows from measurements in five (listed by Devreese, arXiv:cond-mat/0004497) and was half of it in CuCl (whose measured phonon we took from memory), and holes, edges of d or f bands and compounds of Pb, Bi or Po weren't tested."}, "notes": ["Masses are in electron masses, at the polar phonons' energy from each band edge, and α is the Fröhlich coupling. The model leaves out short-range forces, which can trap a carrier whatever its α.", "Here k is in the reciprocal vectors of the cell that is given.", "The remaining notes are on the crystal's structure and ground state.", "The gap in r²SCAN+rVV10 is typically 20 to 30% too narrow, by our tests."], "caution": "Some of these results are doubtful; see the notes after them.", "structure": {"cell": {"a": 7.211, "b": 6.952, "c": 8.226, "beta": 106.59}, "sites": [["Li", "2e", 0.2213, 0.25, 0.3055], ["Ba", "2e", 0.745, 0.25, 0.4367], ["Ba", "2e", 0.7599, 0.25, 0.9398], ["Ga", "2e", 0.2234, 0.25, 0.8042], ["S", "2e", 0.3957, 0.25, 0.0847], ["S", "2e", 0.4018, 0.25, 0.6132], ["S", "4f", 0.0116, 0.0011, 0.7471]], "relaxed_in": "r²SCAN+rVV10", "starting_structure": "a calculated one from the Open Quantum Materials Database"}, "values": {"electron_frohlich_coupling": null, "electron_polaron_binding_meV": null, "electron_polaron_mass_m_e": null, "hole_frohlich_coupling": null, "hole_polaron_binding_meV": null, "hole_polaron_mass_m_e": null, "mean_longitudinal_polar_phonon_meV": null}, "ground_state": {"method": "r²SCAN+rVV10", "program": "dft", "energy_above_hull_meV_per_atom": 0, "magnetic_order": "none"}, "notes_on_the_results": {"notes": ["A polar vibration is so soft that the coupling depends on small errors in the forces. The lowest polar one lies at 26 cm⁻¹, and its kinetic energy is 68% S and 25% Ba. Adding (2.5 meV)² to the square of each vibration's energy changes the coupling by more than our limit of 8%.", "ε∞ is 4.68 and ε₀ is too large to be sure of, and 1/ε∞ − 1/ε₀, as a mean over directions, is 0.163. The longitudinal polar modes that screen most lie between 5 and 50 meV. One mean stands for them only roughly. Of all this, only ε∞ counts as a value.", "Electrons, at the zone-boundary point k = (0.5, 0, 0): the conductivity mass is 0.48, and α uses ⟨√m⟩² = 0.49. Summed over the polar modes, α is 3.32, and with a mean phonon of 20 meV the length √(ħ/2mω) is 19.7 Å. The polaron is bound by 69.7 meV, and its mass is 0.99. None of these numbers for the electrons counts as a value, since they rest on that soft vibration.", "Holes, at Γ: the conductivity mass is 0.69, and α uses ⟨√m⟩² = 1.1. Summed over the polar modes, α is 4.31, and with a mean phonon of 22 meV the length √(ħ/2mω) is 12.9 Å. The polaron is bound by 99.7 meV, and its mass is 16. With the band's anisotropy, the coupling is taken to add to the polaron's mass as α = 7.57 would in a round band. By direction and band, the masses run from about 0.26 to 4.7 or more, so one mass stands for them only roughly. The polaron's mass is unsure, since at so strong a coupling it rises steeply with any error in α, and the carrier may trap itself. None of these numbers for the holes counts as a value, since they rest on that soft vibration."]}, "run_times": {"this_property": ["r²SCAN+rVV10 finite-difference Γ-point phonons with their ground state (16 atoms, 40 k-points): 1.7 min on 16 vCPUs (AMD EPYC).", "r²SCAN DFPT permittivity and Born charges with their ground state (16 atoms, 40 k-points, further k-points of its own for the field's response): 49 s on 16 vCPUs (AMD EPYC).", "r²SCAN+rVV10 single point with band energies, 2 runs (16 atoms, 24 k-points, bands at 105 k-points): 12 s each on 16 vCPUs.", "r²SCAN+rVV10 single point with band energies (16 atoms, 24 k-points, bands at 10 k-points): 19 s on 4 vCPUs (Intel Xeon).", "Together these used 48 vCPU-minutes."]}}